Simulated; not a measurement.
{"formula": "Sm3Si6N11", "space_group": "P4bm", "property": "second-order optical susceptibility", "method": {"name": "r²SCAN perturbation theory to third order, for the electrons at low frequency with the ions held", "program": "Our DFT code for the response for the crystal's structure, with our own scripts for the figures over directions", "known_error": "In our tests on 17 crystals with gaps over 1.5 eV in r²SCAN, a main entry was typically 15% from the one measured with infrared light and at worst 3 times it, in NaNO₂, and small entries were far rougher."}, "notes": ["The response has local fields but no excitons, and keeps r²SCAN's own gap, which is about 3.4 eV on its k-mesh, though a mesh can miss the band edges.", "d is half of χ⁽²⁾, in Voigt's notation with x, y and z along a, b and c. Symmetry, and Kleinman's at low frequency, gives the entries that aren't listed, and all change sign in the inverted crystal.", "A powder's d is Kurtz and Perry's root mean square over orientations, which ignores phase matching. The largest d is a size, without its sign.", "Miller's ratio is the powder's d over the cube of the mean linear susceptibility.", "The tests that give the known error had no compound of Sm.", "The remaining notes are on the crystal's structure and ground state.", "Sm is calculated as trivalent, with its 4f electrons held in the core, so their moment and levels are left out. Its PAW file is pslibrary's, regenerated with an added f projector that was set by agreement with VASP.", "Sm's empty 4f level may really lie below the conduction band, and narrow the gap.", "The gap in r²SCAN is usually too narrow, unless a real 4f level lies inside it."], "values": {"powder_d_pm_per_V": 3.71, "largest_d_with_pump_and_harmonic_polarised_alike_pm_per_V": 4.17, "light_polarised_for_that_d": "at θ = 58° from z, at any φ", "d_pm_per_V": {"d31": 3.95, "d33": -2.36}, "refractive_indices_for_light_polarised": {"across c": 2.271, "along c": 2.203}, "miller_ratio_pm_per_V": 0.056}, "structure": {"cell": {"a": 10.004, "c": 4.854}, "sites": [["Sm", "2a", 0, 0, 0], ["Sm", "4c", 0.1821, 0.6821, 0.0159], ["Si", "4c", 0.3819, 0.8819, 0.0605], ["Si", "8d", 0.0793, 0.2088, 0.5494], ["N", "2b", 0.5, 0, 0.0907], ["N", "4c", 0.3472, 0.8472, 0.7134], ["N", "8d", 0.0773, 0.2271, 0.1958], ["N", "8d", 0.0796, 0.8199, 0.6651]], "relaxed_in": "r²SCAN", "starting_structure": "a calculated one from the Materials Project"}, "ground_state": {"method": "r²SCAN", "program": "our DFT code", "energy_above_hull_meV_per_atom": 0, "magnetic_order_without_4f_moments": "none"}, "notes_on_the_results": {"notes": ["The structure was relaxed with older ones, and in this build has forces of up to 0.04 eV/Å. That build's file for Sm also holds the 4f electrons in the core. It would give a slightly different structure, which could change the smaller entries, but all the values are for the printed structure."]}, "run_times": {"this_property": ["Our DFT code, r²SCAN DFPT Raman tensors and χ⁽²⁾ with their ground state (40 atoms, 16 k-points, further k-points of its own for the field's response): 4.9 min on 16 vCPUs (Intel Xeon)."]}}